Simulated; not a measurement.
{"formula": "Tl2MnNp2Se6", "space_group": "C2/m", "property": "Bader charges", "method": {"name": "r²SCAN+rVV10, with Bader's analysis of the density", "program": "our DFT code", "known_error": "In our tests on over 100 crystals, our DFT code's and VASP's mean charges of an element differed by 0.01 e in the median, and by about 0.3 e at most, in perchlorates, where our DFT code's match a calculation with all the electrons."}, "notes": ["A Bader charge is not an oxidation state: in a salt it's usually smaller, and in an alloy it also counts how the atoms share the space.", "Our own script averages the atoms' charges, and gives any maximum of the density on a bond between two like atoms of a non-metal or metalloid to those atoms.", "The values leave out spin–orbit coupling.", "The remaining notes are on the crystal's structure and ground state.", "A partly filled 5f shell has several states in r²SCAN, and a calculation can end in one that is up to 0.1 eV per atom above the lowest, with another gap and another ranking of the magnetic orders.", "The ground state's moments on neptunium are the spins alone, without the orbital moments that spin–orbit coupling brings. The real moments on neptunium, and their order, may be quite different, or they may vanish.", "r²SCAN puts the filled 5f levels of neptunium too high and the empty ones too low, so the real gap may be much wider than r²SCAN's.", "r²SCAN+rVV10 can choose the wrong magnetic order, or give one to a crystal that really has none."], "caution": "The crystal's structure or ground state is in some doubt; see the notes after the results.", "values": {"mean_charges_e": {"Tl": 0.59, "Mn": 1.19, "Np": 1.89, "Se": -1.02}, "mean_basin_volumes_Å3": {"Tl": 31.9, "Mn": 13.2, "Np": 20.2, "Se": 33.8}}, "structure": {"cell": {"a": 7.016, "b": 12.117, "c": 8.056, "beta": 106.96}, "sites": [["Tl", "4g", 0, 0.168, 0], ["Mn", "2c", 0, 0, 0.5], ["Np", "4h", 0, 0.3332, 0.5], ["Se", "4i", 0.2555, 0, 0.301], ["Se", "8j", 0.2326, 0.1641, 0.7032]], "relaxed_in": "r²SCAN+rVV10", "starting_structure": "a calculated one from the Alexandria database"}, "ground_state": {"method": "r²SCAN+rVV10", "program": "our DFT code", "energy_above_hull_meV_per_atom": 52, "magnetic_order": "antiferromagnetic"}, "notes_on_the_results": {"notes": ["The basins leave out 2% of the cell, where the density is under 0.001 electrons per bohr³.", "The remaining notes are on the crystal's structure and ground state.", "The ground state's band edges weren't searched for again with spin–orbit coupling, so its gap with that may be too wide."]}, "run_times": {"this_property": ["Our DFT code, r²SCAN+rVV10 single point with Bader charges (22 atoms, 72 k-points, spin-polarised): 3.4 min on 16 vCPUs (Intel Xeon)."]}}